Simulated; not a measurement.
{"formula": "Sc2PuBr6", "space_group": "C2/m", "property": "magnetic ground state among collinear orders", "method": {"name": "r²SCAN+rVV10", "program": "dft", "known_error": "On compounds of Ce, Yb and the actinides in our tests, it told rightly whether a magnet has a net moment or is an antiferromagnet in 29 of 41, and gave moments to 30 of 43 that have no magnetic order."}, "notes": ["The moments are spins alone, and a site's is that within a sphere whose radius is about 0.4 of its atom's shortest bond.", "The values with spin–orbit coupling rest on a further run, with no atom moved and the spins started along c. All the others leave it out. A small change in an actinide's spin doesn't show that the coupling matters little.", "A partly filled 5f shell has several states in r²SCAN, and a calculation can end in one that is up to 0.1 eV per atom above the lowest, with another gap and another ranking of the magnetic orders.", "The moments on plutonium are the spins alone, without the orbital moment, which opposes the spin and is usually as large or larger. The real moments on plutonium, and their order, may be quite different, or they may vanish. With five 5f electrons plutonium's real moment is about 1 μB at most, and with six it is zero, so a larger spin here doesn't mean a larger real moment.", "r²SCAN puts the filled 5f levels of plutonium too high and the empty ones too low, so the real gap may be much wider than r²SCAN's, as it was by 1.5 to 2 eV in our tests of three dioxides."], "caution": "Some of these results are doubtful; see the notes after them.", "values": {"magnetic_order": "antiferromagnetic", "kind_of_order_is_decided_in_this_method": false, "net_moment_μB_per_formula_unit": 0.0, "site_moments_μB": {"Sc": [0.51, -0.51], "Pu": [5.28, -5.28]}, "with_spin_orbit": {"sizes_of_spin_moments_μB": {"Sc": 0.51, "Pu": 5.09}}, "without_it_on_the_same_k_points": {"sizes_of_spin_moments_μB": {"Sc": 0.51, "Pu": 5.28}}, "list_of_orders": [{"order": "the ground state's order (spins opposed in none of the Pu–Sc pairs at 3.51 Å, all of the Sc–Sc pairs at 4.26 Å and all at 6.91 Å)", "energy_meV_per_magnetic_atom": -0.9}, {"order": "spins opposed in none of the Pu–Sc pairs at 3.51 Å, all of the Sc–Sc pairs at 4.26 Å and none at 6.91 Å", "energy_meV_per_magnetic_atom": -0.5}, {"order": "parallel spins", "energy_meV_per_magnetic_atom": 0}]}, "structure": {"cell": {"a": 15.254, "b": 3.747, "c": 9.508, "beta": 111.67}, "sites": [["Sc", "4i", 0.3484, 0, 0.6948], ["Pu", "2a", 0, 0, 0], ["Br", "4i", 0.0263, 0, 0.3252], ["Br", "4i", 0.2929, 0, 0.3726], ["Br", "4i", 0.3457, 0, 0.9758]], "relaxed_in": "r²SCAN+rVV10", "starting_structure": "a calculated one from the Alexandria database"}, "ground_state": {"method": "r²SCAN+rVV10", "program": "dft", "energy_above_hull_meV_per_atom": 20}, "notes_on_the_results": {"notes": ["By their coarse meshes of k-points, the list's energies can be several meV off.", "The magnetic order is undecided, since the lowest states are too close to rank with confidence. One of them has a net moment of 8.0 μB per formula unit, and the values are for another. Spins are parallel out to 3.75 Å, and opposed in all of the Sc–Sc pairs at 4.25 Å and in none at 5.94 Å. The spins form (001) layers 2.7 to 3.4 Å apart, three up and three down.", "This is the lowest state found from 20 collinear starts. The list's distances and energies, per Sc or Pu atom, are from rougher runs with fewer k-points, on the structure relaxed from parallel spins. With the two compared states relaxed and with the full k-points, this state lies 0.9 meV per Sc or Pu atom below parallel spins. The gap depends on the order: in r²SCAN+rVV10 and on the same k-points, another state, with a net moment of 8.0 μB per formula unit, has a gap that is 0.13 eV narrower. In the rougher runs, an opposed order at +0.7 meV per Sc or Pu atom has a gap in r²SCAN+rVV10 that is 0.22 eV wider than parallel spins'. The list leaves out further states, from +0.7 up."]}}